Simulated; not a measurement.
{"material": "amorphous Be₀.₆Hf₀.₄O₁.₄ on 4H-SiC", "family": "amorphous insulators on GaN and silicon carbide", "design": {"channel": "4H-SiC", "host": "Be", "guest": "Hf", "share": 0.4, "nitrogen": 0}, "what": "one periodic stack of amorphous Be₀.₆Hf₀.₄O₁.₄ and 4H-SiC(0001), with two interfaces", "formula": "Be27Hf18C120H24O75Si120", "method": "Quenched from the melt with the learned potential PET-MAD, and partly relaxed in r²SCAN with the channel's inner planes held. The barriers use this stack's line-up, HSE06 edges for the channel, and dielectric-dependent PBE0 edges for the vibrating glass. The channel is two mirrored halves, whose backs are capped with hydrogen and face each other across a gap.", "check_against_measurements": {"summary": "Barriers for holes were compared with 18 photoemission values from three groups, mostly of simple oxides on GaN. A change of insulator within one group's values was 0.63 eV off, against 1.03 eV for predicting no change, but among the metal oxides alone it was hardly better than predicting no change. Barriers for electrons failed the same check (1.6 eV off, no better than no change), and oxynitrides, the interface's own dipole and the other properties are unchecked.", "properties": {"barrier for holes": {"bar": "missed, with an error in a change of 0.63 eV, where 0.5 was allowed and predicting no change gives 1.03", "least_change_taken_as_resolved": "0.65 eV"}}, "failed": {"barrier for electrons": "an error in a change of 1.63 eV, against a bar of 0.50 and 1.60 for predicting no change"}}, "known_limit": "Against 12 measured cases on GaN and SiC, ten of this method's conduction edges were within about 0.8 eV, as often high as low. MgO's was about 3 eV too low, and that of an oxide of Al and Ti 1.5 eV too high. So a change in the barrier for electrons between insulators was no better than predicting none.", "caveats": ["By our own rule, a cell is partly crystallised if its cations' strongest Bragg peak is over half a perfect crystal's. Glassy ones have 0.15 to 0.4 of it, and some lie between.", "The hybrid's gaps of these glasses can miss those of real films by about 2 eV either way. Silica's is 9.9 eV against a measured 8.9 (Afanas'ev and Stesmans, 2000), and MgO's barriers on GaN are 2.3 eV for holes and 0.1 for electrons, against a measured 1.2 and 2.8 (Supardan and colleagues, 2019)."], "quench_ps": 14.1, "partly_crystallised": false, "strongest_bragg_peak_of_the_cations": 0.151, "barriers_ev": {"electrons": 1.084, "holes": 2.732}, "r2scan_gap_at_one_k_point_ev": 2.952, "largest_force_left_ev_angstrom": 0.113, "structure_from_learned_potential": {"lattice_angstrom": [[9.228, 5.328, 0.0], [-9.228, 5.328, 0.0], [0.0, 0.0, 43.024]], "sites_fractional": [["Si", 0.9967, 0.5023, 0.634], ["Si", 0.1707, 0.8302, 0.6404], ["Si", 0.0007, 0.0032, 0.6361], ["Si", 0.1712, 0.3352, 0.6372], ["Si", 0.3291, 0.6628, 0.6359], ["Si", 0.3344, 0.167, 0.6379], ["Si", 0.5017, 0.5073, 0.6365], ["Si", 0.6696, 0.8383, 0.6354], ["Si", 0.5029, 0.9997, 0.6383], ["Si", 0.673, 0.3352, 0.6385], ["Si", 0.83, 0.6709, 0.6381], ["Si", 0.8333, 0.1656, 0.6375], ["C", 0.1668, 0.6686, 0.6216], ["C", 0.3335, 0.999, 0.6243], ["C", 0.1684, 0.168, 0.6224], ["C", 0.3336, 0.4995, 0.6214], ["C", 0.4986, 0.8314, 0.6227], ["C", 0.5027, 0.3362, 0.6248], ["C", 0.6674, 0.6699, 0.6215], ["C", 0.8353, 0.002, 0.621], ["C", 0.6679, 0.1675, 0.6227], ["C", 0.8307, 0.5043, 0.6219], ["C", 0.0034, 0.8342, 0.625], ["C", 0.0017, 0.3342, 0.6232], ["Si", 0.167, 0.6679, 0.5781], ["Si", 0.3329, 0.9993, 0.5794], ["Si", 0.1669, 0.167, 0.5785], ["Si", 0.3332, 0.4998, 0.578], ["Si", 0.4997, 0.833, 0.5786], ["Si", 0.5006, 0.3337, 0.5794], ["Si", 0.6669, 0.667, 0.5781], ["Si", 0.8335, 0.0004, 0.5779], ["Si", 0.6667, 0.1668, 0.5789], ["Si", 0.8321, 0.5008, 0.5783], ["Si", 0.0009, 0.8331, 0.5794], ["Si", 0.0003, 0.3329, 0.5787], ["C", 0.1667, 0.5, 0.5639], ["C", 0.3333, 0.8333, 0.5639], ["C", 0.1667, 1.0, 0.5639], ["C", 0.3333, 0.3333, 0.5639], ["C", 0.5, 0.6667, 0.5639], ["C", 0.5, 0.1667, 0.5639], ["C", 0.6667, 0.5, 0.5639], ["C", 0.8333, 0.8333, 0.5639], ["C", 0.6667, 1.0, 0.5639], ["C", 0.8333, 0.3333, 0.5639], ["C", 0.0, 0.6667, 0.5639], ["C", 0.0, 0.1667, 0.5639], ["Si", 0.1667, 0.5, 0.5199], ["Si", 0.3333, 0.8333, 0.5199], ["Si", 0.1667, 1.0, 0.5199], ["Si", 0.3333, 0.3333, 0.5199], ["Si", 0.5, 0.6667, 0.5199], ["Si", 0.5, 0.1667, 0.5199], ["Si", 0.6667, 0.5, 0.5199], ["Si", 0.8333, 0.8333, 0.5199], ["Si", 0.6667, 1.0, 0.5199], ["Si", 0.8333, 0.3333, 0.5199], ["Si", 0.0, 0.6667, 0.5199], ["Si", 0.0, 0.1667, 0.5199], ["C", 0.1667, 0.6667, 0.5052], ["C", 0.3333, 0.0, 0.5052], ["C", 0.1667, 0.1667, 0.5052], ["C", 0.3333, 0.5, 0.5052], ["C", 0.5, 0.8333, 0.5052], ["C", 0.5, 0.3333, 0.5052], ["C", 0.6667, 0.6667, 0.5052], ["C", 0.8333, 0.0, 0.5052], ["C", 0.6667, 0.1667, 0.5052], ["C", 0.8333, 0.5, 0.5052], ["C", 0.0, 0.8333, 0.5052], ["C", 0.0, 0.3333, 0.5052], ["Si", 0.1667, 0.6667, 0.4614], ["Si", 0.3333, 0.0, 0.4614], ["Si", 0.1667, 0.1667, 0.4614], ["Si", 0.3333, 0.5, 0.4614], ["Si", 0.5, 0.8333, 0.4614], ["Si", 0.5, 0.3333, 0.4614], ["Si", 0.6667, 0.6667, 0.4614], ["Si", 0.8333, 0.0, 0.4614], ["Si", 0.6667, 0.1667, 0.4614], ["Si", 0.8333, 0.5, 0.4614], ["Si", 0.0, 0.8333, 0.4614], ["Si", 0.0, 0.3333, 0.4614], ["C", 1.0, 0.5, 0.4469], ["C", 0.1667, 0.8333, 0.4469], ["C", 0.0, 0.0, 0.4469], ["C", 0.1667, 0.3333, 0.4469], ["C", 0.3333, 0.6667, 0.4469], ["C", 0.3333, 0.1667, 0.4469], ["C", 0.5, 0.5, 0.4469], ["C", 0.6667, 0.8333, 0.4469], ["C", 0.5, 1.0, 0.4469], ["C", 0.6667, 0.3333, 0.4469], ["C", 0.8333, 0.6667, 0.4469], ["C", 0.8333, 0.1667, 0.4469], ["Si", 1.0, 0.5, 0.4029], ["Si", 0.1667, 0.8333, 0.4029], ["Si", 0.0, 0.0, 0.4029], ["Si", 0.1667, 0.3333, 0.4029], ["Si", 0.3333, 0.6667, 0.4029], ["Si", 0.3333, 0.1667, 0.4029], ["Si", 0.5, 0.5, 0.4029], ["Si", 0.6667, 0.8333, 0.4029], ["Si", 0.5, 1.0, 0.4029], ["Si", 0.6667, 0.3333, 0.4029], ["Si", 0.8333, 0.6667, 0.4029], ["Si", 0.8333, 0.1667, 0.4029], ["C", 0.1667, 0.6667, 0.3882], ["C", 0.3333, 0.0, 0.3882], ["C", 0.1667, 0.1667, 0.3882], ["C", 0.3333, 0.5, 0.3882], ["C", 0.5, 0.8333, 0.3882], ["C", 0.5, 0.3333, 0.3882], ["C", 0.6667, 0.6667, 0.3882], ["C", 0.8333, 0.0, 0.3882], ["C", 0.6667, 0.1667, 0.3882], ["C", 0.8333, 0.5, 0.3882], ["C", 0.0, 0.8333, 0.3882], ["C", 0.0, 0.3333, 0.3882], ["H", 0.1667, 0.6667, 0.3633], ["H", 0.3333, 0.0, 0.3633], ["H", 0.1667, 0.1667, 0.3633], ["H", 0.3333, 0.5, 0.3633], ["H", 0.5, 0.8333, 0.3633], ["H", 0.5, 0.3333, 0.3633], ["H", 0.6667, 0.6667, 0.3633], ["H", 0.8333, 0.0, 0.3633], ["H", 0.6667, 0.1667, 0.3633], ["H", 0.8333, 0.5, 0.3633], ["H", 0.0, 0.8333, 0.3633], ["H", 0.0, 0.3333, 0.3633], ["Si", 0.9979, 0.5031, 0.0008], ["Si", 0.166, 0.8372, 0.0023], ["Si", 0.9939, 0.9983, 0.0009], ["Si", 0.1678, 0.3376, 0.9985], ["Si", 0.3328, 0.6688, 0.9989], ["Si", 0.3339, 0.1715, 0.9988], ["Si", 0.5005, 0.5008, 0.9977], ["Si", 0.663, 0.8337, 0.0], ["Si", 0.4968, 0.9971, 0.0003], ["Si", 0.6697, 0.3346, 0.9996], ["Si", 0.8403, 0.6739, 0.9973], ["Si", 0.8277, 0.1621, 0.9991], ["C", 0.1674, 0.6687, 0.0147], ["C", 0.3351, 0.0054, 0.0146], ["C", 0.1657, 0.169, 0.0129], ["C", 0.3341, 0.5024, 0.0136], ["C", 0.497, 0.8322, 0.0149], ["C", 0.501, 0.3351, 0.0134], ["C", 0.6676, 0.6675, 0.0124], ["C", 0.8295, 0.9996, 0.0154], ["C", 0.6641, 0.165, 0.0143], ["C", 0.8324, 0.5034, 0.0143], ["C", 0.0004, 0.8365, 0.0161], ["C", 0.9977, 0.3324, 0.0132], ["Si", 0.167, 0.6668, 0.0586], ["Si", 0.3341, 0.0017, 0.0586], ["Si", 0.1668, 0.1673, 0.0579], ["Si", 0.3337, 0.5006, 0.0579], ["Si", 0.4994, 0.8329, 0.0586], ["Si", 0.5002, 0.3337, 0.0579], ["Si", 0.667, 0.6666, 0.0574], ["Si", 0.8325, 0.9998, 0.0587], ["Si", 0.6663, 0.1662, 0.0583], ["Si", 0.833, 0.5011, 0.0581], ["Si", 0.9994, 0.8334, 0.0589], ["Si", 0.9996, 0.3327, 0.0579], ["C", 0.1667, 0.5, 0.073], ["C", 0.3333, 0.8333, 0.073], ["C", 0.1667, 1.0, 0.073], ["C", 0.3333, 0.3333, 0.073], ["C", 0.5, 0.6667, 0.073], ["C", 0.5, 0.1667, 0.073], ["C", 0.6667, 0.5, 0.073], ["C", 0.8333, 0.8333, 0.073], ["C", 0.6667, 1.0, 0.073], ["C", 0.8333, 0.3333, 0.073], ["C", 0.0, 0.6667, 0.073], ["C", 0.0, 0.1667, 0.073], ["Si", 0.1667, 0.5, 0.117], ["Si", 0.3333, 0.8333, 0.117], ["Si", 0.1667, 1.0, 0.117], ["Si", 0.3333, 0.3333, 0.117], ["Si", 0.5, 0.6667, 0.117], ["Si", 0.5, 0.1667, 0.117], ["Si", 0.6667, 0.5, 0.117], ["Si", 0.8333, 0.8333, 0.117], ["Si", 0.6667, 1.0, 0.117], ["Si", 0.8333, 0.3333, 0.117], ["Si", 0.0, 0.6667, 0.117], ["Si", 0.0, 0.1667, 0.117], ["C", 0.1667, 0.6667, 0.1317], ["C", 0.3333, 0.0, 0.1317], ["C", 0.1667, 0.1667, 0.1317], ["C", 0.3333, 0.5, 0.1317], ["C", 0.5, 0.8333, 0.1317], ["C", 0.5, 0.3333, 0.1317], ["C", 0.6667, 0.6667, 0.1317], ["C", 0.8333, 0.0, 0.1317], ["C", 0.6667, 0.1667, 0.1317], ["C", 0.8333, 0.5, 0.1317], ["C", 0.0, 0.8333, 0.1317], ["C", 0.0, 0.3333, 0.1317], ["Si", 0.1667, 0.6667, 0.1756], ["Si", 0.3333, 0.0, 0.1756], ["Si", 0.1667, 0.1667, 0.1756], ["Si", 0.3333, 0.5, 0.1756], ["Si", 0.5, 0.8333, 0.1756], ["Si", 0.5, 0.3333, 0.1756], ["Si", 0.6667, 0.6667, 0.1756], ["Si", 0.8333, 0.0, 0.1756], ["Si", 0.6667, 0.1667, 0.1756], ["Si", 0.8333, 0.5, 0.1756], ["Si", 0.0, 0.8333, 0.1756], ["Si", 0.0, 0.3333, 0.1756], ["C", 1.0, 0.5, 0.1901], ["C", 0.1667, 0.8333, 0.1901], ["C", 0.0, 0.0, 0.1901], ["C", 0.1667, 0.3333, 0.1901], ["C", 0.3333, 0.6667, 0.1901], ["C", 0.3333, 0.1667, 0.1901], ["C", 0.5, 0.5, 0.1901], ["C", 0.6667, 0.8333, 0.1901], ["C", 0.5, 1.0, 0.1901], ["C", 0.6667, 0.3333, 0.1901], ["C", 0.8333, 0.6667, 0.1901], ["C", 0.8333, 0.1667, 0.1901], ["Si", 1.0, 0.5, 0.2341], ["Si", 0.1667, 0.8333, 0.2341], ["Si", 0.0, 0.0, 0.2341], ["Si", 0.1667, 0.3333, 0.2341], ["Si", 0.3333, 0.6667, 0.2341], ["Si", 0.3333, 0.1667, 0.2341], ["Si", 0.5, 0.5, 0.2341], ["Si", 0.6667, 0.8333, 0.2341], ["Si", 0.5, 1.0, 0.2341], ["Si", 0.6667, 0.3333, 0.2341], ["Si", 0.8333, 0.6667, 0.2341], ["Si", 0.8333, 0.1667, 0.2341], ["C", 0.1667, 0.6667, 0.2487], ["C", 0.3333, 0.0, 0.2487], ["C", 0.1667, 0.1667, 0.2487], ["C", 0.3333, 0.5, 0.2487], ["C", 0.5, 0.8333, 0.2487], ["C", 0.5, 0.3333, 0.2487], ["C", 0.6667, 0.6667, 0.2487], ["C", 0.8333, 0.0, 0.2487], ["C", 0.6667, 0.1667, 0.2487], ["C", 0.8333, 0.5, 0.2487], ["C", 0.0, 0.8333, 0.2487], ["C", 0.0, 0.3333, 0.2487], ["H", 0.1667, 0.6667, 0.2736], ["H", 0.3333, 0.0, 0.2736], ["H", 0.1667, 0.1667, 0.2736], ["H", 0.3333, 0.5, 0.2736], ["H", 0.5, 0.8333, 0.2736], ["H", 0.5, 0.3333, 0.2736], ["H", 0.6667, 0.6667, 0.2736], ["H", 0.8333, 0.0, 0.2736], ["H", 0.6667, 0.1667, 0.2736], ["H", 0.8333, 0.5, 0.2736], ["H", 0.0, 0.8333, 0.2736], ["H", 0.0, 0.3333, 0.2736], ["O", 0.8544, 0.9811, 0.7233], ["Hf", 0.9924, 0.1632, 0.8913], ["O", 0.6684, 0.1741, 0.7901], ["Be", 0.6472, 0.6884, 0.6878], ["O", 0.8259, 0.9815, 0.9125], ["O", 0.1833, 0.3575, 0.9598], ["Hf", 0.1766, 0.166, 0.7048], ["Be", 0.6796, 0.9571, 0.9003], ["O", 0.595, 0.9528, 0.7352], ["Be", 0.2632, 0.7688, 0.7698], ["Hf", 0.9078, 0.8098, 0.7171], ["O", 0.9652, 0.9787, 0.9632], ["Be", 0.944, 0.0202, 0.8265], ["Be", 0.3398, 0.5149, 0.6884], ["O", 0.3031, 0.9016, 0.8944], ["O", 0.2713, 0.9663, 0.8381], ["O", 0.3864, 0.1262, 0.787], ["Be", 0.4018, 0.8417, 0.8859], ["Hf", 0.8884, 0.1493, 0.7662], ["Be", 0.0079, 0.8518, 0.9491], ["O", 0.3226, 0.1646, 0.676], ["O", 0.7605, 0.5446, 0.8391], ["O", 0.0726, 0.3249, 0.8555], ["Be", 0.499, 0.8223, 0.9461], ["O", 0.361, 0.7625, 0.8517], ["Be", 0.4994, 0.2636, 0.7241], ["O", 0.7492, 0.3899, 0.8933], ["O", 0.1237, 0.9612, 0.7198], ["O", 0.6903, 0.8473, 0.6737], ["Hf", 0.6868, 0.1205, 0.8386], ["O", 0.8417, 0.3423, 0.836], ["Hf", 0.693, 0.3882, 0.8069], ["O", 0.6136, 0.9156, 0.8282], ["Be", 0.3832, 0.3565, 0.8545], ["O", 0.1726, 0.1938, 0.9072], ["O", 0.9938, 0.0156, 0.6748], ["O", 0.5191, 0.6926, 0.7996], ["O", 0.8839, 0.516, 0.7849], ["O", 0.0211, 0.3517, 0.7902], ["O", 0.0183, 0.0331, 0.8583], ["O", 0.9673, 0.7424, 0.8623], ["O", 0.916, 0.6231, 0.7265], ["O", 0.1755, 0.8015, 0.6794], ["O", 0.3254, 0.4243, 0.7812], ["O", 0.4559, 0.35, 0.8861], ["Hf", 0.3516, 0.3561, 0.9267], ["Hf", 0.2484, 0.2048, 0.784], ["Be", 0.4648, 0.7867, 0.8181], ["O", 0.8237, 0.8326, 0.8211], ["Hf", 0.2305, 0.5334, 0.8611], ["O", 0.8096, 0.1353, 0.961], ["Hf", 0.1743, 0.4564, 0.7519], ["O", 0.0067, 0.5105, 0.9632], ["Be", 0.1491, 0.616, 0.6884], ["O", 0.3342, 0.1763, 0.9592], ["O", 0.4772, 0.9715, 0.9614], ["O", 0.506, 0.9894, 0.675], ["O", 0.7031, 0.3434, 0.6757], ["O", 0.3542, 0.5198, 0.7249], ["O", 0.2965, 0.6287, 0.6737], ["O", 0.2927, 0.4919, 0.904], ["Be", 0.6938, 0.8798, 0.7399], ["Be", 0.4495, 0.5291, 0.808], ["O", 0.8334, 0.1465, 0.6749], ["O", 0.5189, 0.8504, 0.9087], ["Be", 0.6754, 0.8321, 0.8068], ["O", 0.5516, 0.2156, 0.8422], ["O", 0.3132, 0.2326, 0.8296], ["O", 0.3844, 0.4955, 0.8424], ["O", 0.8472, 0.2665, 0.737], ["Be", 0.9072, 0.6369, 0.7621], ["O", 0.5236, 0.1646, 0.9123], ["Hf", 0.3301, 0.0026, 0.9348], ["O", 0.501, 0.546, 0.6745], ["Hf", 0.9209, 0.5252, 0.8658], ["O", 0.9943, 0.517, 0.6714], ["O", 0.7581, 0.9205, 0.7752], ["O", 0.4881, 0.4845, 0.9599], ["Hf", 0.1272, 0.9346, 0.8738], ["O", 0.1045, 0.583, 0.8932], ["O", 0.0932, 0.5177, 0.7185], ["Be", 0.9723, 0.2969, 0.8259], ["O", 0.5176, 0.1331, 0.7248], ["O", 0.6546, 0.8505, 0.9618], ["O", 0.7228, 0.1062, 0.8838], ["O", 0.0858, 0.5711, 0.8332], ["O", 0.6626, 0.7073, 0.7261], ["Be", 0.833, 0.0095, 0.6876], ["O", 0.9086, 0.781, 0.7646], ["Be", 0.034, 0.5203, 0.7981], ["Hf", 0.4909, 0.0295, 0.7647], ["O", 0.9609, 0.3139, 0.9154], ["O", 0.1683, 0.6133, 0.7763], ["O", 0.0969, 0.2307, 0.7446], ["Hf", 0.7375, 0.2469, 0.9267], ["O", 0.6293, 0.4165, 0.73], ["Be", 0.3034, 0.8472, 0.8302], ["O", 0.5719, 0.4726, 0.7914], ["O", 0.0351, 0.052, 0.7926], ["O", 0.3552, 0.263, 0.7362], ["O", 0.6869, 0.3272, 0.9622], ["O", 0.8063, 0.6852, 0.6763], ["Be", 0.565, 0.2869, 0.8859], ["O", 0.8734, 0.1249, 0.8206], ["O", 0.2013, 0.3423, 0.6759], ["O", 0.1676, 0.8558, 0.9647], ["O", 0.3749, 0.8525, 0.7973], ["O", 0.3395, 0.6789, 0.9597], ["O", 0.2921, 0.8651, 0.7418], ["Be", 0.2165, 0.8837, 0.7128], ["Hf", 0.5187, 0.5047, 0.7473], ["Be", 0.8907, 0.8864, 0.7856], ["O", 0.8753, 0.7029, 0.9607], ["Be", 0.8375, 0.7137, 0.8396], ["O", 0.1024, 0.9242, 0.9183], ["Hf", 0.855, 0.4217, 0.7098], ["Be", 0.3842, 0.1299, 0.8269], ["Hf", 0.1372, 0.4987, 0.9333], ["Be", 0.562, 0.0304, 0.707], ["Be", 0.8207, 0.9805, 0.9491]]}, "structure_after_r2scan": {"lattice_angstrom": [[9.228, 5.328, 0.0], [-9.228, 5.328, 0.0], [0.0, 0.0, 43.024]], "sites_fractional": [["Si", 0.997, 0.4999, 0.634], ["Si", 0.1706, 0.8279, 0.6401], ["Si", 0.0007, 0.0012, 0.6361], ["Si", 0.171, 0.3331, 0.6372], ["Si", 0.3297, 0.6612, 0.6359], ["Si", 0.3347, 0.1647, 0.6378], ["Si", 0.5015, 0.5048, 0.6365], ["Si", 0.6691, 0.8357, 0.6356], ["Si", 0.5023, 0.9975, 0.6382], ["Si", 0.6729, 0.333, 0.6385], ["Si", 0.8302, 0.6684, 0.638], ["Si", 0.8325, 0.1628, 0.6379], ["C", 0.1669, 0.6662, 0.6215], ["C", 0.3337, 0.9972, 0.6241], ["C", 0.1685, 0.1661, 0.6224], ["C", 0.3338, 0.4979, 0.6214], ["C", 0.4987, 0.8298, 0.6227], ["C", 0.5028, 0.3345, 0.6249], ["C", 0.6674, 0.6678, 0.6216], ["C", 0.835, 0.9999, 0.6212], ["C", 0.6676, 0.1655, 0.6228], ["C", 0.8311, 0.5022, 0.622], ["C", 0.0032, 0.8325, 0.625], ["C", 0.0011, 0.3318, 0.6234], ["Si", 0.1671, 0.6675, 0.5781], ["Si", 0.3329, 0.9989, 0.5794], ["Si", 0.1669, 0.1667, 0.5785], ["Si", 0.3333, 0.4995, 0.578], ["Si", 0.4996, 0.8325, 0.5786], ["Si", 0.5007, 0.3335, 0.5794], ["Si", 0.6668, 0.6666, 0.5781], ["Si", 0.8335, 0.0001, 0.578], ["Si", 0.6668, 0.1664, 0.579], ["Si", 0.8321, 0.5005, 0.5784], ["Si", 0.0009, 0.8328, 0.5794], ["Si", 0.0001, 0.3323, 0.5788], ["C", 0.1667, 0.5, 0.5639], ["C", 0.3333, 0.8333, 0.5639], ["C", 0.1667, 1.0, 0.5639], ["C", 0.3333, 0.3333, 0.5639], ["C", 0.5, 0.6667, 0.5639], ["C", 0.5, 0.1667, 0.5639], ["C", 0.6667, 0.5, 0.5639], ["C", 0.8333, 0.8333, 0.5639], ["C", 0.6667, 1.0, 0.5639], ["C", 0.8333, 0.3333, 0.5639], ["C", 0.0, 0.6667, 0.5639], ["C", 0.0, 0.1667, 0.5639], ["Si", 0.1667, 0.5, 0.5199], ["Si", 0.3333, 0.8333, 0.5199], ["Si", 0.1667, 1.0, 0.5199], ["Si", 0.3333, 0.3333, 0.5199], ["Si", 0.5, 0.6667, 0.5199], ["Si", 0.5, 0.1667, 0.5199], ["Si", 0.6667, 0.5, 0.5199], ["Si", 0.8333, 0.8333, 0.5199], ["Si", 0.6667, 1.0, 0.5199], ["Si", 0.8333, 0.3333, 0.5199], ["Si", 0.0, 0.6667, 0.5199], ["Si", 0.0, 0.1667, 0.5199], ["C", 0.1667, 0.6667, 0.5052], ["C", 0.3333, 0.0, 0.5052], ["C", 0.1667, 0.1667, 0.5052], ["C", 0.3333, 0.5, 0.5052], ["C", 0.5, 0.8333, 0.5052], ["C", 0.5, 0.3333, 0.5052], ["C", 0.6667, 0.6667, 0.5052], ["C", 0.8333, 0.0, 0.5052], ["C", 0.6667, 0.1667, 0.5052], ["C", 0.8333, 0.5, 0.5052], ["C", 0.0, 0.8333, 0.5052], ["C", 0.0, 0.3333, 0.5052], ["Si", 0.1667, 0.6667, 0.4614], ["Si", 0.3333, 0.0, 0.4614], ["Si", 0.1667, 0.1667, 0.4614], ["Si", 0.3333, 0.5, 0.4614], ["Si", 0.5, 0.8333, 0.4614], ["Si", 0.5, 0.3333, 0.4614], ["Si", 0.6667, 0.6667, 0.4614], ["Si", 0.8333, 0.0, 0.4614], ["Si", 0.6667, 0.1667, 0.4614], ["Si", 0.8333, 0.5, 0.4614], ["Si", 0.0, 0.8333, 0.4614], ["Si", 0.0, 0.3333, 0.4614], ["C", 1.0, 0.5, 0.4469], ["C", 0.1667, 0.8333, 0.4469], ["C", 0.0, 0.0, 0.4469], ["C", 0.1667, 0.3333, 0.4469], ["C", 0.3333, 0.6667, 0.4469], ["C", 0.3333, 0.1667, 0.4469], ["C", 0.5, 0.5, 0.4469], ["C", 0.6667, 0.8333, 0.4469], ["C", 0.5, 1.0, 0.4469], ["C", 0.6667, 0.3333, 0.4469], ["C", 0.8333, 0.6667, 0.4469], ["C", 0.8333, 0.1667, 0.4469], ["Si", 1.0, 0.5, 0.4029], ["Si", 0.1667, 0.8333, 0.4029], ["Si", 0.0, 0.0, 0.4029], ["Si", 0.1667, 0.3333, 0.4029], ["Si", 0.3333, 0.6667, 0.4029], ["Si", 0.3333, 0.1667, 0.4029], ["Si", 0.5, 0.5, 0.4029], ["Si", 0.6667, 0.8333, 0.4029], ["Si", 0.5, 1.0, 0.4029], ["Si", 0.6667, 0.3333, 0.4029], ["Si", 0.8333, 0.6667, 0.4029], ["Si", 0.8333, 0.1667, 0.4029], ["C", 0.1667, 0.6667, 0.3882], ["C", 0.3333, 0.0, 0.3882], ["C", 0.1667, 0.1667, 0.3882], ["C", 0.3333, 0.5, 0.3882], ["C", 0.5, 0.8333, 0.3882], ["C", 0.5, 0.3333, 0.3882], ["C", 0.6667, 0.6667, 0.3882], ["C", 0.8333, 0.0, 0.3882], ["C", 0.6667, 0.1667, 0.3882], ["C", 0.8333, 0.5, 0.3882], ["C", 0.0, 0.8333, 0.3882], ["C", 0.0, 0.3333, 0.3882], ["H", 0.1667, 0.6667, 0.3633], ["H", 0.3333, 0.0, 0.3633], ["H", 0.1667, 0.1667, 0.3633], ["H", 0.3333, 0.5, 0.3633], ["H", 0.5, 0.8333, 0.3633], ["H", 0.5, 0.3333, 0.3633], ["H", 0.6667, 0.6667, 0.3633], ["H", 0.8333, 0.0, 0.3633], ["H", 0.6667, 0.1667, 0.3633], ["H", 0.8333, 0.5, 0.3633], ["H", 0.0, 0.8333, 0.3633], ["H", 0.0, 0.3333, 0.3633], ["Si", 0.9972, 0.5019, 0.001], ["Si", 0.1649, 0.8361, 0.0024], ["Si", 0.9936, 0.9973, 0.0009], ["Si", 0.1672, 0.337, 0.999], ["Si", 0.3319, 0.6674, 0.9993], ["Si", 0.3331, 0.1701, 0.9991], ["Si", 0.4999, 0.4995, 0.9983], ["Si", 0.6621, 0.8321, 0.0004], ["Si", 0.4958, 0.9959, 0.0005], ["Si", 0.6699, 0.3334, 0.9998], ["Si", 0.8396, 0.6725, 0.9975], ["Si", 0.8274, 0.161, 0.9997], ["C", 0.1665, 0.6679, 0.0147], ["C", 0.3341, 0.0039, 0.0147], ["C", 0.1648, 0.168, 0.013], ["C", 0.3336, 0.5015, 0.0139], ["C", 0.4966, 0.8314, 0.0151], ["C", 0.501, 0.3339, 0.0135], ["C", 0.6672, 0.6666, 0.0126], ["C", 0.8292, 0.9984, 0.0154], ["C", 0.6634, 0.1637, 0.0144], ["C", 0.8321, 0.5025, 0.0143], ["C", 0.9996, 0.8356, 0.0161], ["C", 0.9972, 0.3317, 0.0134], ["Si", 0.1668, 0.6668, 0.0586], ["Si", 0.3339, 0.0015, 0.0586], ["Si", 0.1664, 0.1669, 0.0579], ["Si", 0.3336, 0.5005, 0.058], ["Si", 0.4992, 0.8326, 0.0587], ["Si", 0.5003, 0.3334, 0.0579], ["Si", 0.667, 0.6663, 0.0575], ["Si", 0.8324, 0.9995, 0.0588], ["Si", 0.6659, 0.1658, 0.0584], ["Si", 0.8329, 0.501, 0.0581], ["Si", 0.9993, 0.8333, 0.059], ["Si", 0.9993, 0.3325, 0.058], ["C", 0.1667, 0.5, 0.073], ["C", 0.3333, 0.8333, 0.073], ["C", 0.1667, 1.0, 0.073], ["C", 0.3333, 0.3333, 0.073], ["C", 0.5, 0.6667, 0.073], ["C", 0.5, 0.1667, 0.073], ["C", 0.6667, 0.5, 0.073], ["C", 0.8333, 0.8333, 0.073], ["C", 0.6667, 1.0, 0.073], ["C", 0.8333, 0.3333, 0.073], ["C", 0.0, 0.6667, 0.073], ["C", 0.0, 0.1667, 0.073], ["Si", 0.1667, 0.5, 0.117], ["Si", 0.3333, 0.8333, 0.117], ["Si", 0.1667, 1.0, 0.117], ["Si", 0.3333, 0.3333, 0.117], ["Si", 0.5, 0.6667, 0.117], ["Si", 0.5, 0.1667, 0.117], ["Si", 0.6667, 0.5, 0.117], ["Si", 0.8333, 0.8333, 0.117], ["Si", 0.6667, 1.0, 0.117], ["Si", 0.8333, 0.3333, 0.117], ["Si", 0.0, 0.6667, 0.117], ["Si", 0.0, 0.1667, 0.117], ["C", 0.1667, 0.6667, 0.1317], ["C", 0.3333, 0.0, 0.1317], ["C", 0.1667, 0.1667, 0.1317], ["C", 0.3333, 0.5, 0.1317], ["C", 0.5, 0.8333, 0.1317], ["C", 0.5, 0.3333, 0.1317], ["C", 0.6667, 0.6667, 0.1317], ["C", 0.8333, 0.0, 0.1317], ["C", 0.6667, 0.1667, 0.1317], ["C", 0.8333, 0.5, 0.1317], ["C", 0.0, 0.8333, 0.1317], ["C", 0.0, 0.3333, 0.1317], ["Si", 0.1667, 0.6667, 0.1756], ["Si", 0.3333, 0.0, 0.1756], ["Si", 0.1667, 0.1667, 0.1756], ["Si", 0.3333, 0.5, 0.1756], ["Si", 0.5, 0.8333, 0.1756], ["Si", 0.5, 0.3333, 0.1756], ["Si", 0.6667, 0.6667, 0.1756], ["Si", 0.8333, 0.0, 0.1756], ["Si", 0.6667, 0.1667, 0.1756], ["Si", 0.8333, 0.5, 0.1756], ["Si", 0.0, 0.8333, 0.1756], ["Si", 0.0, 0.3333, 0.1756], ["C", 1.0, 0.5, 0.1901], ["C", 0.1667, 0.8333, 0.1901], ["C", 0.0, 0.0, 0.1901], ["C", 0.1667, 0.3333, 0.1901], ["C", 0.3333, 0.6667, 0.1901], ["C", 0.3333, 0.1667, 0.1901], ["C", 0.5, 0.5, 0.1901], ["C", 0.6667, 0.8333, 0.1901], ["C", 0.5, 1.0, 0.1901], ["C", 0.6667, 0.3333, 0.1901], ["C", 0.8333, 0.6667, 0.1901], ["C", 0.8333, 0.1667, 0.1901], ["Si", 1.0, 0.5, 0.2341], ["Si", 0.1667, 0.8333, 0.2341], ["Si", 0.0, 0.0, 0.2341], ["Si", 0.1667, 0.3333, 0.2341], ["Si", 0.3333, 0.6667, 0.2341], ["Si", 0.3333, 0.1667, 0.2341], ["Si", 0.5, 0.5, 0.2341], ["Si", 0.6667, 0.8333, 0.2341], ["Si", 0.5, 1.0, 0.2341], ["Si", 0.6667, 0.3333, 0.2341], ["Si", 0.8333, 0.6667, 0.2341], ["Si", 0.8333, 0.1667, 0.2341], ["C", 0.1667, 0.6667, 0.2487], ["C", 0.3333, 0.0, 0.2487], ["C", 0.1667, 0.1667, 0.2487], ["C", 0.3333, 0.5, 0.2487], ["C", 0.5, 0.8333, 0.2487], ["C", 0.5, 0.3333, 0.2487], ["C", 0.6667, 0.6667, 0.2487], ["C", 0.8333, 0.0, 0.2487], ["C", 0.6667, 0.1667, 0.2487], ["C", 0.8333, 0.5, 0.2487], ["C", 0.0, 0.8333, 0.2487], ["C", 0.0, 0.3333, 0.2487], ["H", 0.1667, 0.6667, 0.2736], ["H", 0.3333, 0.0, 0.2736], ["H", 0.1667, 0.1667, 0.2736], ["H", 0.3333, 0.5, 0.2736], ["H", 0.5, 0.8333, 0.2736], ["H", 0.5, 0.3333, 0.2736], ["H", 0.6667, 0.6667, 0.2736], ["H", 0.8333, 0.0, 0.2736], ["H", 0.6667, 0.1667, 0.2736], ["H", 0.8333, 0.5, 0.2736], ["H", 0.0, 0.8333, 0.2736], ["H", 0.0, 0.3333, 0.2736], ["O", 0.8534, 0.9714, 0.7235], ["Hf", 0.9917, 0.1551, 0.8913], ["O", 0.6855, 0.1471, 0.7867], ["Be", 0.6478, 0.6838, 0.6879], ["O", 0.8211, 0.9772, 0.9127], ["O", 0.1819, 0.3571, 0.9602], ["Hf", 0.1776, 0.1612, 0.7043], ["Be", 0.6738, 0.9489, 0.9003], ["O", 0.5974, 0.9431, 0.7343], ["Be", 0.2655, 0.7547, 0.7689], ["Hf", 0.9099, 0.8046, 0.7172], ["O", 0.9635, 0.9755, 0.9631], ["Be", 0.9474, 0.0111, 0.8275], ["Be", 0.3399, 0.5117, 0.6885], ["O", 0.3082, 0.9028, 0.8941], ["O", 0.2673, 0.9526, 0.8363], ["O", 0.3812, 0.1113, 0.7841], ["Be", 0.4007, 0.8353, 0.8858], ["Hf", 0.8752, 0.1383, 0.7677], ["Be", 0.0072, 0.8493, 0.949], ["O", 0.3237, 0.1602, 0.6759], ["O", 0.7579, 0.5321, 0.8386], ["O", 0.072, 0.3186, 0.8565], ["Be", 0.4965, 0.8154, 0.9463], ["O", 0.3601, 0.7554, 0.8517], ["Be", 0.5052, 0.2581, 0.724], ["O", 0.747, 0.3872, 0.8949], ["O", 0.1268, 0.9561, 0.7199], ["O", 0.6908, 0.8429, 0.6739], ["Hf", 0.6854, 0.1082, 0.8384], ["O", 0.8383, 0.3304, 0.8361], ["Hf", 0.6925, 0.3815, 0.8061], ["O", 0.6157, 0.9025, 0.8293], ["Be", 0.3825, 0.3442, 0.8539], ["O", 0.1685, 0.1949, 0.9096], ["O", 0.9946, 0.0135, 0.6749], ["O", 0.5181, 0.6813, 0.8001], ["O", 0.8863, 0.5077, 0.7844], ["O", 0.0167, 0.3379, 0.7912], ["O", 0.024, 0.0249, 0.8593], ["O", 0.9644, 0.7284, 0.8623], ["O", 0.9202, 0.6195, 0.7261], ["O", 0.1754, 0.7975, 0.679], ["O", 0.3223, 0.414, 0.7809], ["O", 0.4547, 0.3474, 0.8868], ["Hf", 0.3496, 0.3575, 0.9278], ["Hf", 0.2448, 0.1942, 0.7828], ["Be", 0.467, 0.7778, 0.8181], ["O", 0.8247, 0.8217, 0.8216], ["Hf", 0.2319, 0.5259, 0.861], ["O", 0.8084, 0.1321, 0.9615], ["Hf", 0.1644, 0.4398, 0.7506], ["O", 0.0058, 0.5071, 0.9632], ["Be", 0.1515, 0.6157, 0.6881], ["O", 0.3329, 0.1742, 0.9597], ["O", 0.4748, 0.97, 0.9616], ["O", 0.5038, 0.9843, 0.6748], ["O", 0.7024, 0.3406, 0.6758], ["O", 0.3505, 0.5111, 0.7251], ["O", 0.2982, 0.6266, 0.6737], ["O", 0.2943, 0.4929, 0.9045], ["Be", 0.6944, 0.8682, 0.7397], ["Be", 0.4456, 0.5166, 0.8076], ["O", 0.8308, 0.1415, 0.6753], ["O", 0.5147, 0.8406, 0.9091], ["Be", 0.6761, 0.8193, 0.8073], ["O", 0.5509, 0.1949, 0.8336], ["O", 0.3161, 0.2221, 0.8284], ["O", 0.3807, 0.4819, 0.8423], ["O", 0.8672, 0.2706, 0.7366], ["Be", 0.9107, 0.6305, 0.7618], ["O", 0.5214, 0.1679, 0.9148], ["Hf", 0.3276, 0.001, 0.9352], ["O", 0.5012, 0.5422, 0.6747], ["Hf", 0.9191, 0.513, 0.8658], ["O", 0.9953, 0.5145, 0.6715], ["O", 0.7563, 0.9074, 0.7757], ["O", 0.4874, 0.4839, 0.9604], ["Hf", 0.1268, 0.9188, 0.873], ["O", 0.1031, 0.5776, 0.893], ["O", 0.0981, 0.5201, 0.7182], ["Be", 0.9711, 0.2867, 0.8269], ["O", 0.5231, 0.127, 0.7248], ["O", 0.6528, 0.8473, 0.9621], ["O", 0.707, 0.0954, 0.8845], ["O", 0.084, 0.5594, 0.8331], ["O", 0.6618, 0.6986, 0.7262], ["Be", 0.8318, 0.0039, 0.6879], ["O", 0.9115, 0.7744, 0.7647], ["Be", 0.0338, 0.5078, 0.7979], ["Hf", 0.4913, 0.017, 0.764], ["O", 0.9572, 0.3076, 0.915], ["O", 0.17, 0.5998, 0.7765], ["O", 0.1006, 0.2177, 0.7451], ["Hf", 0.7373, 0.2382, 0.9278], ["O", 0.6357, 0.4094, 0.7318], ["Be", 0.3026, 0.8355, 0.8291], ["O", 0.5694, 0.4641, 0.7914], ["O", 0.0331, 0.042, 0.7936], ["O", 0.362, 0.2604, 0.7352], ["O", 0.6899, 0.325, 0.9625], ["O", 0.8069, 0.6813, 0.6764], ["Be", 0.5717, 0.3039, 0.894], ["O", 0.8758, 0.1141, 0.8239], ["O", 0.2011, 0.3387, 0.6759], ["O", 0.1653, 0.8555, 0.9647], ["O", 0.3774, 0.8406, 0.7967], ["O", 0.3383, 0.6767, 0.9601], ["O", 0.2925, 0.8526, 0.7411], ["Be", 0.2179, 0.8774, 0.7125], ["Hf", 0.5152, 0.4941, 0.7471], ["Be", 0.892, 0.8785, 0.786], ["O", 0.8745, 0.7002, 0.9608], ["Be", 0.836, 0.7009, 0.8394], ["O", 0.1019, 0.9217, 0.9176], ["Hf", 0.8573, 0.4183, 0.7094], ["Be", 0.3811, 0.115, 0.8234], ["Hf", 0.1338, 0.4946, 0.9334], ["Be", 0.5637, 0.0225, 0.7066], ["Be", 0.818, 0.9747, 0.9493]]}, "definitions": "The barrier for holes is the channel's valence edge less the insulator's, and that for electrons is the insulator's conduction edge less the channel's. By our own rule, the glass's valence edge passes over one filled level for every 20 anions, which in oxides usually puts it 0.2 to 0.7 eV under the highest, and with nitrogen can put it further. Its conduction edge passes over up to as many empty levels that are spread over fewer than ten atoms.", "run_times": ["r²SCAN and HSE06 on the channel's crystal (8 atoms): 8 s on 16 vCPUs (Intel Xeon).", "melt, quench and vibrations of the glass with PET-MAD, 6 runs (120 atoms): 1,316 to 4,186 s each on 4 vCPUs (AMD EPYC, Intel Xeon).", "r²SCAN relaxation of the glass in the DFT code, 6 runs (120 atoms): 196 to 1,055 s each on 16 vCPUs (AMD EPYC, Intel Xeon).", "levels of the glass in the DFT code, once with HSE06 and twice with dielectric-dependent PBE0, 6 runs (120 atoms): 458 to 954 s each on 16 vCPUs (AMD EPYC, Intel Xeon).", "melt and quench of the insulator on the channel with PET-MAD, 10 runs (288 atoms): 1,137 to 2,599 s each on 16 vCPUs (AMD EPYC).", "r²SCAN relaxation of the stack in the DFT code, 10 runs (384 atoms): 212 to 496 s each on 16 vCPUs (Intel Xeon)."]}